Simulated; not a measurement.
{"material": "amorphous SiO₂/largely crystalline HfO₂ with an oxide layer of 50% Al and 50% Tc", "family": "dipole layers between amorphous silica and largely crystalline hafnia", "design": {"dopant": "Tc", "codopant": "Al", "share": 50}, "added_cations_1e14_per_cm2": {"Al": 3.63, "Tc": 3.63}, "method": "Learned potentials made this structure. NEP89 quenched the two films, and PET-MAD relaxed them, and then, with every mass set to 25 u, melted the middle of the stack at 5000 K, held it at 3200 K for 4.5 ps, cooled it to 1400 K in 9 ps and then to 100 K, and relaxed it. r²SCAN at 500 eV (PAW, Γ point, dipole correction) then relaxed it for up to 12 steps, towards 0.12 eV/Å. Atoms tagged 0 stayed where the potentials put them, and those tagged 2 moved as one body. The undoped stacks' and crystalline oxides' values were calculated beforehand in the DFT code, with the same PAW files. A threshold shift is the vacuum step of a blank, which is the same stack with a layer of HfO₂, less this stack's. In trials with Tc alone, no chain of bonds joined the silica to the hafnia in 8 of 11 cells. The shift of such a cell is that of two separate faces with the oxide between them, and not of a bonded gate stack.", "check_against_measurements": "This method missed its check: for six elements, differences between mean shifts were 0.32 V off, where 0.25 was allowed and predicting no change gives 0.44. That supports a large change's direction, and not its size. The other quantities are unchecked. Measured with Al alone, in other stacks: +40 mV for each 10¹⁴/cm² (Suarez-Segovia et al., IEEE Electron Device Letters), and +0.12 V for 0.56 nm of its oxide (Zheng et al., IEEE Transactions on Electron Devices, 2022). No measured shift was compared for Tc.", "limits": "There is no silicon channel, gate metal or fixed charge, and the layer was put at the interface by hand. The potentials have no explicit long-range electrostatics. PET-MAD's energies favour large dipoles more than r²SCAN's do, so it probably exaggerates differences between layers. The slab's free faces can set its gap. The melt's height is fixed by an assumed volume for each oxide, which the added thickness mostly repeats.", "note": "This is one small glass. Its step scatters from glass to glass by 0.6 to 1.2 V, depending on the layer, so only the mean of many is a prediction. A state's shares are as the DFT code divides it among the atoms, and another division would give other shares.", "zero_of_the_shifts": "The blank only adds HfO₂ to HfO₂, which should shift nothing, yet its vacuum step lies 0.26 ± 0.05 V from that of the stack with no layer, for an unknown cause. So the zero of these shifts is unsure by about that much, and those from the blank were mostly more negative than the measured ones.", "left_out_of_the_mean_because": "the gap was under 0.2 eV", "r2SCAN": {"vacuum_step_hafnia_less_silica_eV": -0.795, "slab_gap_eV": 0.062, "highest_filled_state_shares": {"Si": 0.0, "O": 0.95, "Hf": 0.05, "Tc": 0.0, "Al": 0.0}, "lowest_empty_state_shares": {"Si": 0.01, "O": 0.46, "Hf": 0.01, "Tc": 0.51, "Al": 0.01}, "threshold_shift_V": -0.678, "largest_force_left_eV_per_angstrom": 0.094, "dopants": {"Al": {"effective_coordination_number": 4.17, "oxygen_bond_angstrom": 1.792, "share_of_its_oxygens_on_Si": 0.27, "share_of_its_oxygens_on_Hf": 0.67}, "Tc": {"effective_coordination_number": 3.99, "oxygen_bond_angstrom": 1.724, "share_of_its_oxygens_on_Si": 0.18, "share_of_its_oxygens_on_Hf": 0.35}}, "Si_O_Si_bridges": 42, "oxygens_on_one_Si": 11, "O_O_bonds": 0}, "structure_from_the_learned_potentials": {"cell_angstrom": [10.5, 10.5, 31.0], "elements": "Si Si O O O O O Si O O Si O O O Si O O O Si O O Si Si O O O O Si O O O O Si O Si O Si O Si O O O O O Si O Si Si Si O O Si Si O O O O O O Si O O O O O Si O Si Si O Si O O O O Hf O Hf Hf Hf O O O O O O Hf Hf Hf O O O Hf Hf Hf O O O O O Hf O O O O Hf Hf O O Hf O Hf O O O Hf Hf O O O Hf Hf O O Hf O Hf Hf O Hf O Hf O O O O O O O O O O O O O O Tc O Al O O O Al O Tc O O O O Tc O O O Tc O O O Al Al O O O", "tags": "0001110101000000110010010001101100011110110111111000000001011011000101102221221221121121121221121121222211112222121212121211112221221111111122221111111111111111111111111111", "positions_angstrom": [[7.484, 8.54, 6.458], [7.099, 0.85, 6.447], [1.597, 6.34, 6.116], [3.043, 8.483, 17.071], [4.207, 6.266, 11.2], [8.191, 10.477, 11.88], [4.735, 9.194, 9.125], [1.849, 9.123, 11.892], [6.748, 2.186, 5.58], [7.281, 6.956, 13.61], [2.865, 2.581, 6.583], [6.34, 3.605, 7.691], [8.898, 7.745, 6.505], [1.711, 3.65, 6.146], [1.023, 4.974, 6.757], [5.766, 0.5, 7.346], [9.628, 4.12, 20.721], [6.518, 3.634, 17.003], [5.43, 6.338, 6.222], [4.28, 2.982, 5.943], [5.426, 0.274, 12.142], [6.027, 9.98, 8.597], [9.657, 0.68, 8.277], [6.554, 0.901, 16.383], [5.428, 6.012, 7.837], [2.886, 7.628, 8.073], [1.308, 4.886, 8.359], [3.804, 3.7, 13.395], [1.386, 6.178, 10.692], [9.919, 5.189, 6.566], [6.652, 0.338, 9.81], [7.982, 4.153, 13.227], [6.574, 5.019, 8.474], [10.076, 2.051, 9.071], [5.82, 3.424, 6.15], [1.665, 2.891, 10.453], [6.807, 0.667, 11.375], [3.647, 2.238, 12.746], [9.292, 4.689, 19.254], [6.456, 7.503, 5.792], [3.696, 1.222, 10.383], [10.043, 4.438, 10.187], [7.07, 8.876, 8.006], [2.014, 7.766, 12.696], [4.972, 4.929, 10.914], [6.372, 4.971, 10.088], [6.689, 3.201, 12.891], [3.894, 0.84, 11.956], [9.683, 0.192, 11.204], [3.097, 2.569, 8.182], [2.08, 8.963, 5.986], [1.762, 10.338, 6.817], [2.645, 7.499, 6.468], [8.332, 1.097, 7.467], [2.472, 10.2, 8.261], [7.482, 9.965, 5.646], [10.321, 6.966, 8.516], [2.426, 8.825, 10.4], [4.007, 6.961, 5.779], [0.488, 5.689, 9.511], [2.821, 10.294, 12.491], [2.395, 1.121, 6.062], [9.532, 10.243, 9.614], [4.095, 3.794, 10.221], [0.201, 0.15, 7.146], [9.241, 6.435, 7.395], [7.943, 5.784, 8.086], [0.051, 2.879, 10.336], [3.154, 8.936, 8.994], [0.328, 9.751, 11.842], [3.095, 2.613, 9.778], [5.884, 4.93, 5.494], [5.531, 4.322, 23.49], [5.534, 7.822, 23.483], [8.059, 0.828, 23.684], [6.776, 1.043, 21.062], [8.056, 7.826, 23.681], [4.275, 0.822, 25.067], [9.425, 7.443, 18.45], [9.525, 4.324, 25.079], [2.805, 7.819, 23.674], [8.857, 0.402, 17.763], [0.104, 4.535, 14.283], [0.284, 0.835, 23.485], [5.498, 7.832, 20.342], [8.7, 0.877, 20.69], [4.276, 4.32, 25.072], [7.454, 7.833, 21.061], [7.122, 9.323, 17.387], [5.565, 2.574, 25.447], [10.474, 5.741, 18.92], [0.28, 4.322, 23.496], [9.525, 7.825, 25.068], [6.125, 5.372, 17.933], [2.609, 0.706, 21.221], [3.125, 2.568, 25.502], [1.832, 2.49, 21.908], [6.646, 2.853, 21.819], [0.316, 9.576, 25.43], [5.157, 9.858, 18.27], [1.693, 9.572, 23.963], [0.283, 7.821, 23.485], [2.809, 0.825, 23.676], [3.126, 9.57, 25.488], [4.162, 5.952, 18.345], [9.996, 0.182, 19.418], [1.029, 4.219, 21.251], [4.363, 1.207, 20.312], [8.375, 6.08, 25.5], [9.528, 0.826, 25.07], [5.536, 0.832, 23.488], [1.689, 2.572, 23.976], [1.496, 6.107, 21.866], [5.564, 9.573, 25.434], [2.808, 7.754, 20.134], [6.941, 6.074, 23.972], [0.807, 7.856, 21.075], [8.056, 4.325, 23.693], [4.62, 7.498, 13.708], [3.126, 6.075, 25.498], [4.1, 7.745, 21.747], [6.944, 9.576, 23.971], [7.93, 8.774, 19.268], [6.105, 7.492, 17.794], [4.314, 8.01, 18.621], [3.814, 9.642, 21.881], [4.274, 7.819, 25.062], [1.688, 6.069, 23.975], [8.378, 9.575, 25.499], [7.826, 2.178, 17.513], [0.315, 6.077, 25.446], [6.941, 2.576, 23.977], [1.291, 9.604, 21.816], [4.309, 1.97, 17.285], [6.969, 9.605, 21.857], [6.921, 6.002, 21.858], [9.383, 7.362, 20.879], [8.568, 5.407, 15.808], [1.227, 9.07, 14.994], [0.23, 8.793, 19.256], [8.377, 2.574, 25.506], [5.564, 6.073, 25.439], [0.317, 2.572, 25.449], [2.805, 4.321, 23.69], [9.133, 3.385, 18.321], [8.558, 8.139, 16.832], [5.107, 1.883, 15.643], [2.792, 4.811, 12.951], [4.922, 1.057, 18.678], [4.261, 5.584, 21.474], [6.963, 2.294, 11.601], [4.286, 0.645, 14.944], [2.576, 6.293, 11.952], [4.134, 3.449, 14.962], [1.782, 7.845, 15.994], [7.98, 5.717, 18.913], [6.258, 8.842, 15.479], [5.573, 4.389, 19.718], [2.333, 4.214, 19.835], [9.037, 4.21, 14.739], [5.761, 5.98, 15.746], [8.968, 2.712, 15.588], [0.47, 7.228, 16.925], [6.0, 7.315, 14.644], [6.621, 1.513, 19.061], [5.36, 4.206, 12.515], [2.4, 6.568, 15.106], [5.845, 4.567, 21.572], [3.844, 5.008, 19.829], [10.012, 1.809, 11.484], [1.305, 0.867, 19.702], [6.349, 2.38, 14.207]]}, "structure_after_r2SCAN": {"cell_angstrom": [10.5, 10.5, 31.0], "elements": "Si Si O O O O O Si O O Si O O O Si O O O Si O O Si Si O O O O Si O O O O Si O Si O Si O Si O O O O O Si O Si Si Si O O Si Si O O O O O O Si O O O O O Si O Si Si O Si O O O O Hf O Hf Hf Hf O O O O O O Hf Hf Hf O O O Hf Hf Hf O O O O O Hf O O O O Hf Hf O O Hf O Hf O O O Hf Hf O O O Hf Hf O O Hf O Hf Hf O Hf O Hf O O O O O O O O O O O O O O Tc O Al O O O Al O Tc O O O O Tc O O O Tc O O O Al Al O O O", "tags": "0001110101000000110010010001101100011110110111111000000001011011000101102221221221121121121221121121222211112222121212121211112221221111111122221111111111111111111111111111", "positions_angstrom": [[7.484, 8.54, 6.458], [7.099, 0.85, 6.447], [1.597, 6.34, 6.116], [3.28, 9.2, 17.018], [4.231, 6.403, 11.163], [8.191, 10.534, 11.886], [4.735, 9.194, 9.125], [1.87, 9.212, 11.898], [6.748, 2.186, 5.58], [7.63, 7.679, 13.659], [2.865, 2.581, 6.583], [6.34, 3.605, 7.691], [8.898, 7.745, 6.505], [1.711, 3.65, 6.146], [1.023, 4.974, 6.757], [5.766, 0.5, 7.346], [9.792, 4.836, 20.665], [6.65, 4.261, 17.053], [5.43, 6.338, 6.222], [4.28, 2.982, 5.943], [5.45, 0.382, 12.198], [6.027, 9.98, 8.597], [9.657, 0.68, 8.277], [6.689, 1.505, 16.376], [5.428, 6.012, 7.837], [2.886, 7.628, 8.073], [1.308, 4.886, 8.359], [3.873, 3.855, 13.315], [1.398, 6.215, 10.676], [9.919, 5.189, 6.566], [6.635, 0.342, 9.821], [7.984, 4.366, 13.046], [6.574, 5.019, 8.474], [10.076, 2.051, 9.071], [5.82, 3.424, 6.15], [1.665, 2.886, 10.454], [6.813, 0.72, 11.37], [3.681, 2.344, 12.814], [9.481, 5.361, 19.18], [6.456, 7.503, 5.792], [3.786, 1.359, 10.415], [10.056, 4.455, 10.183], [7.07, 8.876, 8.006], [2.039, 7.856, 12.709], [4.949, 5.048, 10.85], [6.374, 5.001, 10.082], [6.73, 3.338, 12.79], [3.929, 0.954, 11.982], [9.68, 0.232, 11.205], [3.097, 2.569, 8.182], [2.08, 8.963, 5.986], [1.762, 10.338, 6.817], [2.645, 7.499, 6.468], [8.332, 1.097, 7.467], [2.472, 10.2, 8.261], [7.482, 9.965, 5.646], [10.321, 6.966, 8.516], [2.438, 8.861, 10.412], [4.007, 6.961, 5.779], [0.494, 5.706, 9.507], [2.834, 10.408, 12.458], [2.395, 1.121, 6.062], [9.525, 10.256, 9.622], [4.018, 3.946, 10.178], [0.201, 0.15, 7.146], [9.241, 6.435, 7.395], [7.943, 5.784, 8.086], [0.053, 2.894, 10.327], [3.154, 8.936, 8.994], [0.344, 9.813, 11.842], [3.101, 2.685, 9.768], [5.884, 4.93, 5.494], [5.656, 5.122, 23.52], [5.658, 8.622, 23.514], [8.183, 1.628, 23.715], [7.111, 1.83, 21.122], [8.18, 8.627, 23.712], [4.399, 1.622, 25.098], [9.61, 8.142, 18.482], [9.649, 5.124, 25.11], [2.929, 8.619, 23.705], [9.03, 1.085, 17.763], [0.25, 4.336, 13.75], [0.409, 1.635, 23.516], [5.643, 8.61, 20.395], [8.997, 1.659, 20.678], [4.401, 5.12, 25.103], [7.607, 8.593, 21.109], [7.268, 9.901, 17.433], [5.689, 3.374, 25.478], [10.633, 6.425, 18.804], [0.405, 5.122, 23.527], [9.649, 8.625, 25.099], [6.265, 6.04, 17.974], [2.767, 1.498, 21.285], [3.25, 3.368, 25.532], [1.95, 3.274, 21.935], [6.833, 3.642, 21.841], [0.441, 10.377, 25.461], [5.313, 10.553, 18.315], [1.818, 10.373, 23.994], [0.407, 8.621, 23.516], [2.933, 1.625, 23.707], [3.25, 10.37, 25.519], [4.29, 6.665, 18.388], [10.271, 0.967, 19.378], [1.158, 5.004, 21.301], [4.502, 2.008, 20.384], [8.5, 6.88, 25.531], [9.653, 1.626, 25.101], [5.66, 1.632, 23.518], [1.814, 3.372, 24.006], [1.632, 6.904, 21.892], [5.689, 10.373, 25.465], [2.944, 8.546, 20.168], [7.065, 6.875, 24.003], [0.939, 8.652, 21.14], [8.181, 5.125, 23.724], [4.92, 7.905, 13.666], [3.251, 6.875, 25.529], [4.238, 8.525, 21.802], [7.068, 10.377, 24.002], [8.05, 9.424, 19.273], [6.22, 8.154, 17.836], [4.438, 8.705, 18.68], [3.936, 10.415, 21.927], [4.398, 8.62, 25.093], [1.813, 6.869, 24.006], [8.502, 10.376, 25.53], [8.008, 2.863, 17.529], [0.44, 6.877, 25.477], [7.065, 3.376, 24.008], [1.406, 10.418, 21.835], [4.47, 2.518, 17.318], [7.168, 10.402, 21.868], [7.06, 6.777, 21.879], [9.534, 8.069, 20.86], [9.124, 5.874, 15.26], [1.577, 9.607, 14.82], [0.362, 9.555, 19.297], [8.502, 3.375, 25.537], [5.689, 6.874, 25.47], [0.441, 3.372, 25.48], [2.93, 5.121, 23.721], [9.368, 4.031, 18.256], [8.669, 8.711, 16.846], [5.206, 2.309, 15.721], [2.845, 4.961, 12.933], [5.11, 1.712, 18.825], [4.406, 6.36, 21.497], [6.976, 2.361, 11.55], [4.377, 1.023, 15.112], [2.598, 6.418, 11.909], [4.291, 3.749, 14.899], [2.026, 8.488, 15.986], [8.148, 6.343, 18.849], [6.367, 9.453, 15.482], [5.704, 5.106, 19.768], [2.456, 4.984, 19.885], [9.228, 4.446, 14.411], [6.166, 6.589, 15.784], [8.978, 3.138, 15.508], [0.666, 8.149, 16.979], [6.285, 7.91, 14.64], [6.81, 2.187, 19.093], [5.365, 4.306, 12.428], [2.575, 7.066, 15.295], [5.988, 5.334, 21.617], [3.981, 5.741, 19.882], [9.999, 1.849, 11.484], [1.579, 1.622, 19.656], [6.404, 2.609, 14.162]]}, "run_times": ["melt and quench of 2 cells with the learned potential PET-MAD, 64 runs (172 atoms): 3,551 to 6,414 s each on 4 vCPUs (AMD EPYC, Intel Xeon).", "r²SCAN relaxation, 128 runs (172 atoms): 168 to 1,793 s each on 16 vCPUs (AMD EPYC, Intel Xeon).", "HSE06 single point, 2 runs (172 atoms): 1,101 to 1,253 s each on 16 vCPUs (AMD EPYC, Intel Xeon)."]}